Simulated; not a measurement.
{"formula": "Ba2TeI2", "space_group": "P-3m1", "property": "effective masses", "method": {"name": "r²SCAN+rVV10 without spin–orbit coupling or phonons, as the bare bands' conductivity masses, averaged over each edge's carriers at 300 K", "program": "The DFT code and BoltzTraP2 26.3.1", "known_error": "In our tests against HSE06 with spin–orbit coupling, r²SCAN's mean masses were 8% off for the electrons of 12 semiconductors and 13% off for the holes of nine, which were mostly too light."}, "notes": ["A carrier's mass is the harmonic mean over directions.", "The distance to the next band is the least at one k-point, among the states within 0.1 eV of the edge.", "Spin–orbit coupling on its heavy atoms can change the masses markedly.", "The remaining notes are on the crystal's structure and ground state.", "The gap in r²SCAN+rVV10 is typically 20 to 30% too narrow, by our tests.", "With spin–orbit coupling a gap in r²SCAN+rVV10 is usually too narrow, so it needn't be nearer the real one than the gap without."], "structure": {"cell": {"a": 5.068, "c": 10.635}, "sites": [["Ba", "2d", "1/3", "2/3", 0.1873], ["Te", "1a", 0, 0, 0], ["I", "2d", "1/3", "2/3", 0.6451]], "relaxed_in": "r²SCAN+rVV10", "starting_structure": "a calculated one from the Alexandria database"}, "values": {"electron_mass_mₑ": 0.53, "electron_masses_by_direction_mₑ": {"in the ab plane": 0.49, "along c": 0.63}, "electron_density_of_states_mass_mₑ": 1.3, "effective_density_of_conduction_states_at_300_K_per_cm3": 3.6e+19, "conduction_bottom_at": "M", "distance_to_the_next_conduction_band_eV": 1.61, "hole_mass_mₑ": 1.5, "hole_masses_by_direction_mₑ": {"in the ab plane": 1.5, "along c": 1.5}, "hole_density_of_states_mass_mₑ": 1.4, "effective_density_of_valence_states_at_300_K_per_cm3": 3.9e+19, "valence_top_at": "Γ", "distance_to_the_next_valence_band_eV": 0.0}, "ground_state": {"method": "r²SCAN+rVV10", "program": "dft", "energy_above_hull_meV_per_atom": 61, "magnetic_order": "none"}, "notes_on_the_results": {"notes": ["The remaining notes are on the crystal's structure and ground state.", "The crystal's relaxation began in space group C2/m with 5 atoms in the primitive cell, and ended within 0.03 Å of the higher symmetry of space group P-3m1."]}, "run_times": {"this_property": ["r²SCAN+rVV10 single point with band energies (5 atoms, 42 k-points, bands at 62 k-points): 25 s on 4 vCPUs (Intel Xeon).", "r²SCAN+rVV10 single point with band energies, 5 runs (5 atoms, 42 k-points): from 10 s (bands at 137 k-points) to 22 s (bands at 320 k-points) on 16 vCPUs, summing to 73 s.", "BoltzTraP2, band interpolation and Boltzmann transport (5 atoms, 4 bands, 703 irreducible k-points): 28 s on 4 vCPUs (AMD EPYC).", "Together these used 23 vCPU-minutes."]}}